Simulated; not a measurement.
{"material": "TiIr on AlGaN₂(10-10)", "family": "contacts to nitride semiconductors", "design": {"semiconductor": "AlGaN2", "face": "(10-10)", "contact": "TiIr"}, "name": "TiIr on AlGaN₂(10-10)", "semiconductor": "AlGaN2", "semiconductor_face": "(10-10)", "contact": "TiIr", "contact_structure": "relaxed from COD 1523519", "contact_space_group": "P4/mmm", "spin": "none, so any magnetic order is left out", "terminating_element": null, "segregated_element": null, "method": "Periodic cells of alternating semiconductor and contact, each with two interfaces and its own orientation of the contact, which takes the strain. The learned potential PET-MAD chose each cell's endings and arrangement. Our DFT code then relaxed all but the semiconductor's middle in r²SCAN (PAW, 480 eV). A barrier joins r²SCAN's Fermi level to the bulk's HSE06 band edges through the electrostatic potential in that middle, with spin–orbit coupling in the valence edge. It is the named face's, and the interface energy is the mean of that face's and the opposite one's. The interface energy is against the bulk semiconductor and the strained contact, whose strain energy is the learned potential's, at the chemical potentials given, which are in the middle of any range that is left free, and against the pure element for any added atoms. That with no reservoir has each cell at the potentials that favour it least, of those that the two crystals allow with the difference between the two mixed elements held as given. A relaxation has settled once its forces are under 0.12 eV/Å and the next step promises under 0.03 eV, or once they are under 0.35 eV/Å and two steps have gained under 0.03 eV.", "check_against_measurements": {"summary": "This method failed its comparison with measurements on such contacts. Against published electron barriers of 13 contacts on GaN and AlN, it was 1.16 eV off (root mean square), though studies of n-type and p-type layers differ by more than that among themselves. Within one study, the difference between two contacts was 1.00 eV off, which is worse than the 0.42 eV of predicting none. AlGaN₂, BN, most compounds and interface energies are unchecked. That comparison came before the search was made to favour stoichiometric faces, and a rerun of most of its cases was still worse than predicting none. The calculated gaps of GaN and AlN are 3.15 and 5.61 eV, against a measured 3.43 (Liu et al., MRS Proceedings) and 6.02 (Physical Review B 82, 075208, 2010). So these values are this method's, and aren't known to be a real contact's.", "properties": {}}, "notes": ["this face is nonpolar, but the ordered crystal's two sides differ, so the barrier is one side's, and is rough, as the potential's slope in the semiconductor's middle is followed in a straight line to the face", "every interface is clean and at 0 K; the search lets the outer 3 to 4 Å of each crystal mix, which for a reactive metal can take up most or all of the contact, as that may be only 11 Å thick", "the search is short and can miss the lowest arrangement, and the barriers have no image lowering or band bending", "the k-mesh is shifted to leave out the zone's centre, so states at a band's very edge aren't sampled; a negative barrier means that the Fermi level lies in the band, and its size is rough", "VASP supplied the band edges' small steps from the k-mesh to the true extrema, and the spin–orbit shift", "the two mixed elements' chemical potentials differ as the energies of formation of AlN and GaN do, or as nearly as the contact allows", "in choosing the cells, any more or less N than a stoichiometric face has was priced at whichever end of the semiconductor's range of chemical potentials favours it least", "AlGaN₂ is an ordered crystal, which stands for the alloy with equal parts"], "caution": "Some of these results are doubtful; see the notes after them.", "electron_barrier_eV": 1.16, "hole_barrier_eV": 3.02, "hse06_band_gap_eV": 4.18, "interface_energy_J_per_m2": 0.46, "interface_energy_with_no_reservoir_J_per_m2": 1.49, "values_are": "means over the cells", "cells_without_a_result": 0, "barrier_standard_error_eV": 0.27, "barrier_standard_error_is": "from the 0.27 eV by which such a contact's cells usually scatter", "chemical_potentials_against_the_elements_eV": {"Al": -2.6, "Ga": -0.65, "N": -0.65, "Ti": -0.94, "Ir": -0.94}, "cells": [{"contact_face": "(100)", "contact_strains_percent": [5.6, -0.4], "area_angstrom2": 64.1, "formula": "Al34Ga38Ir24N76Ti30", "electron_barrier_eV": 1.16, "hole_barrier_eV": 3.02, "interface_energy_J_per_m2": 0.46, "rough_electron_barrier_at_the_opposite_face_eV": 1.65, "k_mesh": [4, 4, 1], "largest_force_eV_per_angstrom": 0.059, "relaxation_settled": true, "thickest_mixed_layer_angstrom": 2.1, "contact_atoms": 54, "contact_atoms_over_3.6_angstrom_from_the_semiconductors": 25, "structure_from_the_learned_potential": {"lattice_angstrom": [[3.145, 5.098, 0.0], [-9.436, 5.098, 0.0], [1.747, -1.737, 38.953]], "species": ["Ti", "Ti", "Ti", "Ti", "Ti", "Ti", "Ir", "Ir", "Ir", "Ir", "Ir", "Ga", "Ir", "Ga", "Ti", "Ti", "Ti", "Ti", "Ti", "Ti", "N", "Ga", "N", "N", "Ga", "N", "N", "N", "Al", "Al", "N", "Al", "Al", "N", "Ga", "N", "N", "Ga", "N", "Ga", "N", "Ga", "N", "Al", "N", "Al", "N", "Al", "Al", "N", "N", "N", "N", "N", "Ga", "Ga", "Ga", "Ga", "Al", "N", "Al", "N", "Al", "N", "Al", "N", "Ga", "N", "Ga", "N", "Ga", "N", "Ga", "N", "Al", "N", "Al", "N", "Al", "N", "Al", "N", "Ga", "N", "Ga", "N", "Ga", "N", "Ga", "N", "Al", "N", "Al", "N", "Al", "N", "Al", "N", "Ga", "N", "Ga", "N", "Ga", "N", "Ga", "N", "Al", "N", "Al", "N", "Al", "N", "Al", "N", "Ga", "N", "Ga", "N", "Ga", "N", "Ga", "N", "Al", "N", "Al", "N", "Al", "N", "Al", "N", "Ga", "N", "Ga", "N", "Ga", "N", "Ga", "N", "Al", "Al", "Al", "Al", "N", "N", "N", "N", "N", "N", "N", "N", "Ga", "Ga", "Ga", "Ga", "Al", "Al", "Ti", "N", "N", "N", "N", "Ti", "N", "N", "N", "Ga", "N", "Ti", "Ti", "Ga", "Ti", "Ti", "Ir", "Ir", "Ir", "Ir", "Ir", "Ir", "Ti", "Ti", "Ti", "Ti", "Ti", "Ti", "Ir", "Ir", "Ir", "Ir", "Ir", "Ir", "Ti", "Ti", "Ti", "Ti", "Ti", "Ti", "Ir", "Ir", "Ir", "Ir", "Ir", "Ir"], "cartesian_positions_angstrom": [[-3.967, 3.059, -17.784], [0.489, 3.823, -17.839], [-1.014, 1.266, -17.631], [-5.89, 7.139, -17.598], [-7.328, 4.438, -17.553], [-2.78, 5.825, -17.378], [-5.014, 5.009, -16.479], [-8.22, 6.617, -16.377], [-0.235, 6.014, -16.425], [-6.712, 9.276, -16.345], [-1.808, 3.485, -16.339], [-5.004, 2.776, -15.336], [-4.581, 7.83, -15.207], [0.559, 3.567, -15.155], [-7.878, 5.164, -14.342], [1.729, 5.851, -14.336], [-1.362, 5.394, -14.165], [-4.735, 5.584, -14.091], [-6.554, 8.003, -13.522], [-3.082, 2.878, -13.215], [-6.306, 10.185, -13.215], [-3.072, 7.631, -13.21], [-6.423, 5.844, -13.153], [-3.054, 5.362, -13.111], [-0.419, 2.901, -13.077], [0.11, 5.99, -13.033], [-6.328, 8.216, -11.451], [-3.151, 8.312, -11.415], [-6.323, 5.142, -11.377], [-6.298, 10.1, -11.329], [-3.129, 3.202, -11.31], [0.036, 5.213, -11.286], [-3.122, 5.09, -11.25], [0.014, 3.318, -11.261], [-4.747, 7.623, -10.499], [-4.732, 5.662, -10.461], [-7.891, 5.645, -10.458], [-7.869, 7.607, -10.458], [1.626, 5.7, -10.418], [-1.602, 7.655, -10.424], [-1.568, 5.709, -10.402], [-1.528, 2.55, -10.38], [-4.725, 8.288, -8.682], [-7.869, 5.086, -8.62], [1.579, 3.195, -8.652], [-4.728, 5.106, -8.609], [-4.726, 3.216, -8.634], [1.587, 5.091, -8.598], [-1.566, 5.111, -8.58], [-1.572, 3.22, -8.6], [-6.3, 5.671, -7.729], [-3.154, 5.681, -7.721], [0.012, 5.681, -7.715], [0.009, 0.573, -7.715], [-6.29, 7.634, -7.723], [-3.159, 7.644, -7.72], [-3.15, 2.547, -7.703], [0.012, 2.539, -7.704], [-3.147, 5.108, -5.89], [-3.148, 3.214, -5.906], [0.003, 5.106, -5.887], [0.003, 3.212, -5.908], [-6.292, 5.107, -5.894], [-3.149, 8.309, -5.917], [0.003, 0.004, -5.889], [-6.289, 8.304, -5.919], [-4.718, 2.55, -4.994], [-1.573, 5.681, -4.994], [-1.573, 2.55, -4.994], [1.573, 5.681, -4.994], [-4.718, 7.647, -4.994], [-4.718, 5.681, -4.994], [1.573, 2.55, -4.994], [-7.864, 5.681, -4.994], [-1.573, 5.109, -3.178], [-1.573, 3.217, -3.178], [1.573, 5.109, -3.178], [1.573, 3.217, -3.178], [-4.718, 5.109, -3.178], [-4.718, 3.217, -3.178], [-7.864, 5.109, -3.178], [-4.718, 8.314, -3.178], [-3.145, 2.55, -2.27], [0.0, 5.681, -2.27], [0.0, 2.55, -2.27], [0.0, 0.584, -2.27], [-3.145, 7.647, -2.27], [-3.145, 5.681, -2.27], [-6.291, 7.647, -2.27], [-6.291, 5.681, -2.27], [0.0, 5.109, -0.454], [0.0, 3.217, -0.454], [0.0, 0.012, -0.454], [-6.291, 8.314, -0.454], [-3.145, 5.109, -0.454], [-3.145, 3.217, -0.454], [-6.291, 5.109, -0.454], [-3.145, 8.314, -0.454], [-1.573, 2.55, 0.454], [1.573, 5.681, 0.454], [1.573, 2.55, 0.454], [-7.864, 5.681, 0.454], [-4.718, 2.55, 0.454], [-1.573, 5.681, 0.454], [-4.718, 7.647, 0.454], [-4.718, 5.681, 0.454], [1.573, 5.109, 2.27], [1.573, 3.217, 2.27], [-7.864, 5.109, 2.27], [-4.718, 8.314, 2.27], [-1.573, 5.109, 2.27], [-1.573, 3.217, 2.27], [-4.718, 5.109, 2.27], [-4.718, 3.217, 2.27], [0.0, 2.55, 3.178], [0.0, 0.584, 3.178], [-6.291, 7.647, 3.178], [-6.291, 5.681, 3.178], [-3.145, 2.55, 3.178], [0.0, 5.681, 3.178], [-3.145, 7.647, 3.178], [-3.145, 5.681, 3.178], [0.0, 0.012, 4.994], [-6.291, 8.314, 4.994], [-6.291, 5.109, 4.994], [-3.145, 8.314, 4.994], [0.0, 5.109, 4.994], [0.0, 3.217, 4.994], [-3.145, 5.109, 4.994], [-3.145, 3.217, 4.994], [1.572, 2.555, 5.898], [-7.86, 5.686, 5.899], [-4.719, 7.652, 5.9], [-4.716, 5.686, 5.914], [-1.571, 2.552, 5.889], [1.565, 5.687, 5.896], [-4.718, 2.558, 5.892], [-1.571, 5.688, 5.899], [-1.571, 5.102, 7.671], [-7.865, 5.109, 7.677], [1.566, 5.113, 7.674], [-4.701, 5.113, 7.7], [-4.711, 3.221, 7.742], [-1.575, 3.214, 7.739], [1.565, 3.224, 7.75], [-4.719, 8.31, 7.757], [-0.007, 0.618, 8.531], [-3.108, 5.693, 8.602], [-6.29, 5.69, 8.607], [-0.018, 5.682, 8.608], [-3.135, 7.666, 8.646], [-3.139, 2.557, 8.632], [-6.306, 7.673, 8.666], [-0.006, 2.58, 8.664], [3.095, 5.14, 10.278], [-3.059, 5.1, 10.366], [-6.301, 5.185, 10.516], [-6.333, 8.351, 10.5], [-3.113, 8.355, 10.525], [-3.136, 3.181, 10.5], [-0.069, 3.279, 10.551], [-0.03, 5.21, 10.549], [-4.592, 5.782, 11.14], [1.61, 5.883, 11.112], [-7.983, 5.828, 11.175], [-4.76, 7.792, 11.53], [-1.669, 5.838, 11.476], [-4.635, 2.711, 11.656], [-1.519, 2.548, 11.719], [1.552, 2.766, 11.754], [-4.124, 5.592, 12.995], [-8.448, 5.121, 12.924], [-1.599, 5.78, 13.753], [-3.262, 3.282, 13.868], [1.603, 4.022, 13.977], [-4.921, 7.726, 14.077], [-6.291, 4.917, 14.128], [-0.223, 1.745, 14.046], [-7.271, 7.056, 15.227], [-2.451, 7.765, 15.058], [0.675, 6.235, 15.162], [-0.917, 3.78, 15.23], [-5.878, 9.72, 15.632], [-4.06, 5.376, 15.616], [-4.922, 7.586, 16.901], [-1.577, 5.794, 16.719], [1.211, 4.233, 16.874], [-6.491, 4.98, 16.902], [-3.108, 3.216, 16.789], [-0.327, 1.696, 16.916], [-4.117, 5.416, 18.272], [-1.025, 3.756, 18.471], [-7.214, 7.122, 18.216], [-2.508, 7.959, 18.156], [0.563, 6.283, 18.338], [-5.669, 9.682, 18.436], [-4.687, 7.494, 19.761], [-1.882, 5.878, 19.695], [1.46, 4.191, 19.702], [-6.314, 4.904, 19.756], [-3.484, 3.332, 19.673], [-0.077, 1.697, 19.745]]}, "structure_relaxed_in_r2scan": {"lattice_angstrom": [[3.145, 5.098, 0.0], [-9.436, 5.098, 0.0], [1.809, -1.636, 38.838]], "species": ["Ti", "Ti", "Ti", "Ti", "Ti", "Ti", "Ir", "Ir", "Ir", "Ir", "Ir", "Ga", "Ir", "Ga", "Ti", "Ti", "Ti", "Ti", "Ti", "Ti", "N", "Ga", "N", "N", "Ga", "N", "N", "N", "Al", "Al", "N", "Al", "Al", "N", "Ga", "N", "N", "Ga", "N", "Ga", "N", "Ga", "N", "Al", "N", "Al", "N", "Al", "Al", "N", "N", "N", "N", "N", "Ga", "Ga", "Ga", "Ga", "Al", "N", "Al", "N", "Al", "N", "Al", "N", "Ga", "N", "Ga", "N", "Ga", "N", "Ga", "N", "Al", "N", "Al", "N", "Al", "N", "Al", "N", "Ga", "N", "Ga", "N", "Ga", "N", "Ga", "N", "Al", "N", "Al", "N", "Al", "N", "Al", "N", "Ga", "N", "Ga", "N", "Ga", "N", "Ga", "N", "Al", "N", "Al", "N", "Al", "N", "Al", "N", "Ga", "N", "Ga", "N", "Ga", "N", "Ga", "N", "Al", "N", "Al", "N", "Al", "N", "Al", "N", "Ga", "N", "Ga", "N", "Ga", "N", "Ga", "N", "Al", "Al", "Al", "Al", "N", "N", "N", "N", "N", "N", "N", "N", "Ga", "Ga", "Ga", "Ga", "Al", "Al", "Ti", "N", "N", "N", "N", "Ti", "N", "N", "N", "Ga", "N", "Ti", "Ti", "Ga", "Ti", "Ti", "Ir", "Ir", "Ir", "Ir", "Ir", "Ir", "Ti", "Ti", "Ti", "Ti", "Ti", "Ti", "Ir", "Ir", "Ir", "Ir", "Ir", "Ir", "Ti", "Ti", "Ti", "Ti", "Ti", "Ti", "Ir", "Ir", "Ir", "Ir", "Ir", "Ir"], "cartesian_positions_angstrom": [[-3.974, 3.173, -17.845], [0.699, 3.992, -17.912], [-0.945, 1.542, -17.272], [-5.87, 7.216, -17.708], [-7.397, 4.533, -17.565], [-2.946, 6.113, -17.258], [-5.164, 5.078, -16.441], [-7.978, 6.746, -16.287], [-0.388, 5.989, -16.416], [-6.659, 9.336, -16.302], [-2.171, 3.538, -16.093], [-4.825, 2.861, -15.307], [-4.551, 7.889, -15.168], [0.401, 3.645, -15.294], [-7.894, 5.212, -14.295], [1.595, 5.81, -14.238], [-1.417, 5.389, -14.087], [-4.76, 5.626, -14.077], [-6.574, 8.037, -13.658], [-3.019, 2.98, -13.241], [-6.349, 10.227, -13.206], [-3.054, 7.675, -13.22], [-6.425, 5.855, -13.143], [-3.112, 5.462, -13.055], [-0.447, 2.99, -13.13], [0.074, 6.02, -13.003], [-6.325, 8.238, -11.459], [-3.138, 8.329, -11.402], [-6.32, 5.156, -11.368], [-6.309, 10.109, -11.332], [-3.125, 3.241, -11.278], [0.024, 5.208, -11.281], [-3.127, 5.109, -11.226], [0.025, 3.307, -11.278], [-4.754, 7.648, -10.523], [-4.738, 5.688, -10.43], [-7.896, 5.659, -10.448], [-7.853, 7.622, -10.485], [1.615, 5.711, -10.404], [-1.582, 7.674, -10.436], [-1.564, 5.728, -10.377], [-1.532, 2.563, -10.405], [-4.722, 8.301, -8.67], [-7.87, 5.099, -8.633], [1.581, 3.202, -8.642], [-4.73, 5.119, -8.614], [-4.723, 3.226, -8.616], [1.585, 5.099, -8.61], [-1.564, 5.117, -8.585], [-1.566, 3.225, -8.591], [-6.302, 5.682, -7.717], [-3.152, 5.689, -7.708], [0.013, 5.689, -7.702], [0.008, 0.581, -7.706], [-6.288, 7.645, -7.733], [-3.157, 7.652, -7.729], [-3.146, 2.555, -7.712], [0.015, 2.545, -7.715], [-3.148, 5.11, -5.898], [-3.147, 3.215, -5.894], [0.003, 5.106, -5.896], [0.003, 3.212, -5.896], [-6.294, 5.108, -5.904], [-3.148, 8.31, -5.905], [0.002, 0.007, -5.9], [-6.288, 8.306, -5.906], [-4.718, 2.55, -4.994], [-1.573, 5.681, -4.994], [-1.573, 2.55, -4.994], [1.573, 5.681, -4.994], [-4.718, 7.647, -4.994], [-4.718, 5.681, -4.994], [1.573, 2.55, -4.994], [-7.864, 5.681, -4.994], [-1.573, 5.109, -3.178], [-1.573, 3.217, -3.178], [1.573, 5.109, -3.178], [1.573, 3.217, -3.178], [-4.718, 5.109, -3.178], [-4.718, 3.217, -3.178], [-7.864, 5.109, -3.178], [-4.718, 8.314, -3.178], [-3.145, 2.55, -2.27], [0.0, 5.681, -2.27], [0.0, 2.55, -2.27], [0.0, 0.584, -2.27], [-3.145, 7.647, -2.27], [-3.145, 5.681, -2.27], [-6.291, 7.647, -2.27], [-6.291, 5.681, -2.27], [0.0, 5.109, -0.454], [0.0, 3.217, -0.454], [0.0, 0.012, -0.454], [-6.291, 8.314, -0.454], [-3.145, 5.109, -0.454], [-3.145, 3.217, -0.454], [-6.291, 5.109, -0.454], [-3.145, 8.314, -0.454], [-1.573, 2.55, 0.454], [1.573, 5.681, 0.454], [1.573, 2.55, 0.454], [-7.864, 5.681, 0.454], [-4.718, 2.55, 0.454], [-1.573, 5.681, 0.454], [-4.718, 7.647, 0.454], [-4.718, 5.681, 0.454], [1.573, 5.109, 2.27], [1.573, 3.217, 2.27], [-7.864, 5.109, 2.27], [-4.718, 8.314, 2.27], [-1.573, 5.109, 2.27], [-1.573, 3.217, 2.27], [-4.718, 5.109, 2.27], [-4.718, 3.217, 2.27], [0.0, 2.55, 3.178], [0.0, 0.584, 3.178], [-6.291, 7.647, 3.178], [-6.291, 5.681, 3.178], [-3.145, 2.55, 3.178], [0.0, 5.681, 3.178], [-3.145, 7.647, 3.178], [-3.145, 5.681, 3.178], [0.0, 0.012, 4.994], [-6.291, 8.314, 4.994], [-6.291, 5.109, 4.994], [-3.145, 8.314, 4.994], [0.0, 5.109, 4.994], [0.0, 3.217, 4.994], [-3.145, 5.109, 4.994], [-3.145, 3.217, 4.994], [1.572, 2.553, 5.916], [-7.861, 5.687, 5.888], [-4.719, 7.651, 5.915], [-4.715, 5.687, 5.9], [-1.57, 2.55, 5.903], [1.567, 5.687, 5.882], [-4.719, 2.558, 5.904], [-1.572, 5.691, 5.879], [-1.575, 5.104, 7.668], [-7.861, 5.114, 7.694], [1.564, 5.118, 7.682], [-4.71, 5.12, 7.714], [-4.717, 3.225, 7.728], [-1.571, 3.215, 7.73], [1.565, 3.225, 7.746], [-4.72, 8.31, 7.749], [-0.009, 0.625, 8.523], [-3.107, 5.692, 8.579], [-6.292, 5.694, 8.595], [-0.025, 5.692, 8.572], [-3.134, 7.662, 8.66], [-3.146, 2.56, 8.637], [-6.304, 7.661, 8.689], [-0.005, 2.583, 8.688], [3.084, 5.138, 10.285], [-3.05, 5.101, 10.363], [-6.295, 5.16, 10.554], [-6.331, 8.354, 10.502], [-3.106, 8.349, 10.494], [-3.14, 3.191, 10.471], [-0.056, 3.304, 10.539], [-0.047, 5.235, 10.523], [-4.585, 5.783, 11.1], [1.583, 5.891, 11.071], [-7.986, 5.824, 11.154], [-4.75, 7.768, 11.526], [-1.649, 5.857, 11.436], [-4.622, 2.744, 11.661], [-1.519, 2.553, 11.706], [1.534, 2.763, 11.76], [-4.138, 5.58, 12.98], [-8.422, 5.1, 12.895], [-1.582, 5.801, 13.7], [-3.186, 3.312, 13.797], [1.587, 4.091, 13.957], [-4.892, 7.726, 14.059], [-6.296, 4.94, 14.071], [-0.222, 1.768, 13.988], [-7.257, 7.077, 15.094], [-2.392, 7.755, 14.979], [0.652, 6.287, 15.095], [-0.917, 3.797, 15.249], [-5.939, 9.758, 15.604], [-4.096, 5.404, 15.647], [-4.942, 7.714, 16.853], [-1.571, 5.849, 16.678], [1.215, 4.259, 16.817], [-6.574, 5.089, 16.844], [-3.094, 3.27, 16.712], [-0.279, 1.732, 16.88], [-4.11, 5.559, 18.189], [-1.059, 3.769, 18.468], [-7.19, 7.185, 18.078], [-2.445, 8.089, 17.986], [0.595, 6.33, 18.208], [-5.781, 9.722, 18.545], [-4.644, 7.7, 19.682], [-1.773, 6.008, 19.603], [1.271, 4.281, 19.65], [-6.358, 5.1, 19.685], [-3.453, 3.448, 19.568], [0.057, 1.717, 19.748]]}}], "notes_on_the_results": {"notes": ["in cell 1 one or more of the contact's atoms have at least four N neighbours, as in their nitride, which the mixed layer's thickness can miss; the barrier is that of this reacted interface", "in its cell the two crystals have mixed, so the interface isn't abrupt: the barrier there is that of the mixed layer found, and not of the contact's own crystal and face, and the interface energy includes the heat of that reaction, as far as this thin cell and short search let it go", "the search could add or remove atoms at the chemical potentials given, as if from a reservoir, and the interface energy includes what that gained; had the two crystals been their only source, with pure elements left over or the alloy's proportions shifted, the same cells would give 1.49 J/m², or less if those elements reacted in turn"]}, "run_times": ["structure search with the learned potential PET-MAD, 2 runs (202 to 207 atoms): 735 to 843 s each on 16 vCPUs (Intel Xeon).", "r²SCAN relaxation in our DFT code (202 atoms): 477 s on 16 vCPUs (Intel Xeon).", "r²SCAN single point in our DFT code (202 atoms): 2,895 s on 16 vCPUs (Intel Xeon)."]}